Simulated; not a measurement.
{"formula": "Ca6Al7", "space_group": "R-3m", "property": "Bader charges", "method": {"name": "r²SCAN, with Bader's analysis of the density", "program": "our DFT code", "known_error": "In our tests on over 100 crystals, our DFT code's and VASP's mean charges of an element differed by 0.01 e in the median, and by about 0.3 e at most, in perchlorates, where our DFT code's match a calculation with all the electrons."}, "notes": ["Sites are numbered by element in the order of the structure's list, and are given only where an element's atoms differ by 0.05 e or more.", "A Bader charge is not an oxidation state: in a salt it's usually smaller, and in an alloy it also counts how the atoms share the space.", "Our own script averages the atoms' charges, and gives any maximum of the density on a bond between two like atoms of a non-metal or metalloid to those atoms.", "Electrons between the atoms, as in an electride, count as an atom's unless the density has a maximum there."], "values": {"mean_charges_e": {"Ca": 1.01, "Al": -0.87}, "charges_of_unlike_sites_e": {"Ca1": 1.05, "Ca2": 1.28, "Ca3": 0.71, "Al1": -0.77, "Al2": -0.88}, "mean_basin_volumes_Å3": {"Ca": 19.0, "Al": 29.1}}, "structure": {"cell": {"a": 5.809, "c": 32.613}, "sites": [["Ca", "6c", 0, 0, 0.1625], ["Ca", "6c", 0, 0, 0.3485], ["Ca", "6c", 0, 0, 0.4461], ["Al", "3a", 0, 0, 0], ["Al", "18h", 0.1674, 0.8326, 0.9288]], "relaxed_in": "r²SCAN", "starting_structure": "a calculated one from the Alexandria database"}, "ground_state": {"method": "r²SCAN", "program": "our DFT code", "energy_above_hull_meV_per_atom": 94, "magnetic_order": "none"}, "run_times": {"this_property": ["Our DFT code, r²SCAN single point with Bader charges (13 atoms, 338 k-points): 25 s on 4 vCPUs (AMD EPYC)."]}}